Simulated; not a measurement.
{"formula": "TiMnCo2Rh2Al2", "space_group": "P-4m2", "property": "Bader charges", "method": {"name": "r²SCAN, with Bader's analysis of the density", "program": "our DFT code", "known_error": "In our tests on over 100 crystals, our DFT code's and VASP's mean charges of an element differed by 0.01 e in the median, and by about 0.3 e at most, in perchlorates, where our DFT code's match a calculation with all the electrons."}, "notes": ["A Bader charge is not an oxidation state: in a salt it's usually smaller, and in an alloy it also counts how the atoms share the space.", "Our own script averages the atoms' charges, and gives any maximum of the density on a bond between two like atoms of a non-metal or metalloid to those atoms.", "Electrons between the atoms, as in an electride, count as an atom's unless the density has a maximum there.", "The remaining notes are on the crystal's structure and ground state.", "r²SCAN puts the magnetic metals Cr, Fe and Co too low in energy beside many of their compounds, so one that has been made can seem unstable, most of all where that element is among its competing phases.", "r²SCAN can give a metal moments that are too large, or that the real one lacks, and can choose the wrong order."], "values": {"mean_charges_e": {"Ti": 1.46, "Mn": 0.67, "Co": -0.82, "Rh": -2.08, "Al": 1.84}, "mean_basin_volumes_Å3": {"Ti": 8.9, "Mn": 10.5, "Co": 14.7, "Rh": 21.4, "Al": 6.0}}, "structure": {"cell": {"a": 4.153, "c": 6.002}, "sites": [["Ti", "1a", 0, 0, 0], ["Mn", "1c", 0.5, 0.5, 0.5], ["Co", "2g", 0, 0.5, 0.2507], ["Rh", "2g", 0, 0.5, 0.7514], ["Al", "1b", 0.5, 0.5, 0], ["Al", "1d", 0, 0, 0.5]], "relaxed_in": "r²SCAN", "starting_structure": "a calculated one from the Open Quantum Materials Database"}, "ground_state": {"method": "r²SCAN", "program": "our DFT code", "energy_above_hull_meV_per_atom": 33, "magnetic_order": "ferromagnetic"}, "run_times": {"this_property": ["Our DFT code, r²SCAN single point with Bader charges (8 atoms, 864 k-points, spin-polarised): 3.4 min on 4 vCPUs (Intel Xeon)."]}}